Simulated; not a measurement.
{"defect": "interstitial Ga", "place": "1.0 Å into the amorphous InGaZn₄O₇ from interface 2, amorphous InGaZn₄O₇ over amorphous HfO₂", "stack": "amorphous HfO₂ on amorphous InGaZn₄O₇", "series": ["interstitial Ga in a stack of amorphous HfO₂ on amorphous InGaZn₄O₇, by its depth at interface 2, amorphous InGaZn₄O₇ over amorphous HfO₂"], "model": "The clean cell has 263 atoms and is 11.0 × 11.0 Å in the plane. It repeats 14 Å of amorphous InGaZn₄O₇ and 12 Å of amorphous HfO₂, with no vacuum. The periodic stack has 14 Å of amorphous InGaZn₄O₇ and 12 Å of amorphous HfO₂, with two abrupt interfaces and no hydrogen. Both glasses were melted and quenched together, with walls to keep their cations from mixing, on the learned potential NEP89, and then annealed on the learned potential PET-MAD, while a restraint kept the layers from polarising along the normal. This one was chosen from 10 that r²SCAN relaxed, by their energies, gaps, built-in fields and odd coordinations. r²SCAN aged it by keeping whichever of 560 local disturbances lowered it, and relaxed its atoms and its period at a fixed area. It is one model of many possible local structures.", "method": "Plane-wave PAW DFT in our DFT code, with waves that fade out about a cutoff of 510 eV and end at 561, the one k-point (¼, ¼, ¼) and 0.01 eV of Gaussian smearing. The meta-GGA r²SCAN and the screened hybrid HSE06 each relaxed all the atoms, at a fixed lattice. The learned potential PET-MAD, which knows no charge, relaxed 82 starts near this site and proposed 30 forms. Rough neutral single points, and then the relaxed states' orbitals, suggested which charges could be stable with the Fermi level between about -0.3 and 4.1 eV on HSE06's scale below. No charge past ±4 was tried, nor past ±2 in a cell that differs from the clean one only by an O atom or an added H. r²SCAN relaxed the likeliest forms, and some that were built by rule, with the charge +3, +2 or 0. In each charge that it held, it also relaxed any new form among the lowest two that another learned potential found from those forms and 32 or more distortions. That search had two rounds, whose starts and forms are counted together, repeats included. The second had more and other distortions, and handed up to twice as many forms to r²SCAN. HSE06 relaxed the lowest of them and further starts, with the charge +3 or +2. Each charge's lowest state was then solved again, in every functional, with a free spin and a search for lower electronic states. A charge counts only if it stays at the defect. Its periodic images are removed by this study's own solution of Komsa and Pasquarello's model, with a Gaussian charge and a fitted dipole between layers of calculated permittivity, lined up at the far atoms. As a check, HSE06 relaxed each state again in a cell of twice the area, without that search. A layer's band edges are calculated apart, in the same functional on a k-mesh, and lined up by the potential at its inner atoms. They are the bulk material's, and lack a thin layer's confinement, though a monolayer's are those of the lone sheet. A crystal's have r²SCAN's shift from spin–orbit coupling, which nothing else has, and a glass's lie in the tails of its bands. No energy has vibrations or temperature.", "known_errors": "Against 10 measured levels of dangling bonds at Si and SiC under SiO₂, HSE06 was 0.58 eV off on average (28% of the gap). That failed our check, as it did no better between like cases than predicting no change. On Si its +1/0 levels were on average 0.31 eV too low (28%), and its 0/−1 levels 0.13 eV too high (12%). On SiC those of a C adatom over a second-layer C, which may not be the measured centre, were 2.01 eV too high (62%). Against 46 measured levels of main-group defects in bulk crystals, placed in the middle of such stacks' channels, HSE06 gave a value for 43, and was 0.13 eV off on average (7% of the gap). That missed our marks, but beat predicting no change between like cases. Against 24 measured levels of transition metals placed likewise, HSE06 was 0.18 eV off on average (13% of the gap). That passed our check. Against 9 measured levels in insulators, which are less surely assigned, HSE06 gave a value for 7, and was 0.54 eV off on average (8% of the insulator's calculated gap), mostly too low. That missed our marks, but beat predicting no change between like cases. Against 36 measured valence offsets at insulators, HSE06 was 0.73 eV off on average (36% of their size), mostly too low. That missed our marks, but beat predicting no change between like cases. HSE06's isotropic hyperfine couplings were a median of 22% from 9 measured ones. That missed our marks, but beat predicting no change between like cases. A 4×4 k-mesh moved r²SCAN's formation energies of seven defects by up to 0.03 eV (about 1%) in a stack on Si that is 12 Å wide, and a Si vacancy's by 0.18 eV (about 5%) in one of 11 Å. The search for forms had one round unless the method says two, and it can miss a lower one, above all in a glass. After one round, a harder search put some charge over 0.1 eV lower in r²SCAN in 18 of 70 random defects, by 0.55 eV on average (19% of those formation energies) and up to 1.3. After two, a third round did so in 8 of 50 others, by 0.47 eV on average (23% of those formation energies) and up to 1.0. A state with fewer than two unpaired electrons had our DFT code's light search for lower electronic states, and its standard one lowered none of 180 such states. In 139 defects, VASP's r²SCAN levels on the same structures differed by 0.02 eV on average (0.8% of the first layer's HSE06 gap).", "notes": ["In HSE06 these atoms have left their sites in the clean stack, by up to 2.7 Å: in charge +3, Zn58 and O193. The energies and levels of such a charge include that rearrangement.", "In HSE06's charge +3 the stack has rebonded well beyond the defect, and an atom over 5 Å away has moved by over 1 Å. Its energy and levels include that rearrangement.", "In HSE06's charge +3 the added atom has pushed one of the stack's own over 2 Å away. The place given is the added atom's, and the trap may lie several Å from it.", "In HSE06's charge +3 the atoms that have moved or rebonded reach nearly or right across the cell, so that form may need its own periodic images. ", "None of the other charges that were tried gave HSE06 a deep level in that range. This cell can't show a shallow level."], "conventions": "Edges, levels and orbitals count from each functional's own valence edge of amorphous InGaZn₄O₇, where that layer comes nearest to the defect. A formation energy has the Fermi level there, and exchanges atoms with α-Ga. A solid element has its r²SCAN structure, a dense k-mesh, and no spin unless it's Cr, Mn, Fe, Co or Ni. A hybrid's energy for a metal is a doubtful zero, as the program often warned there of an unstable state, and its search lowered Co and Ni by 0.1 to 0.3 eV an atom. Atoms keep their numbers in the clean stack. The near atoms' places count from the defect's centre, with z across the layers. Each is at its periodic image nearest that, so a bond may cross the cell's edge. An IAO charge is an atom's charge in our DFT code's intrinsic atomic orbitals.", "band_edges_eV": {"HSE06": {"amorphous InGaZn₄O₇": {"valence": 0.0, "conduction": 2.47}, "amorphous HfO₂": {"valence": -0.02, "conduction": 5.53}}, "HISS": {"amorphous InGaZn₄O₇": {"valence": 0.0, "conduction": 3.4}, "amorphous HfO₂": {"valence": -0.05, "conduction": 6.3}}, "TASK": {"amorphous InGaZn₄O₇": {"valence": 0.0, "conduction": 2.25}, "amorphous HfO₂": {"valence": -0.2, "conduction": 5.12}}, "r²SCAN": {"amorphous InGaZn₄O₇": {"valence": 0.0, "conduction": 1.32}, "amorphous HfO₂": {"valence": -0.13, "conduction": 4.31}}}, "lowest held charges as the Fermi level rises through the gap of amorphous InGaZn₄O₇": {"HSE06": ["+3"], "HISS": ["+3"], "TASK": ["+3"], "r²SCAN": ["+3"]}, "charge_states": [{"charge": "+3", "formation_energy_eV": {"HSE06": -9.76, "HISS": -11.45, "r²SCAN": -7.22}, "in_HSE06": {"net_spin_moment_mu_B": 0, "atoms": [{"atom": "Ga264", "bonds_angstrom": {"O120": 1.896, "O197": 1.952, "O193": 1.959, "O223": 1.964, "O90": 2.019}, "iao_charge": 0.95}, {"atom": "Ga3", "bonds_angstrom": {"O110": 1.819, "O130": 1.849, "O67": 1.891, "O204": 1.904}, "bond_angles_degrees": [100.7, 102.5, 104.7, 112.9, 115.2, 118.9], "iao_charge": 1.02, "iao_charge_in_the_clean_stack": 1.01}, {"atom": "O193", "bonds_angstrom": {"Zn61": 1.952, "Zn51": 1.953, "Ga264": 1.959, "Zn27": 2.115}, "bond_angles_degrees": [83.6, 87.5, 93.8, 119.1, 126.7, 148.8], "iao_charge": -1.21, "iao_charge_in_the_clean_stack": -1.21}, {"atom": "Zn27", "bonds_angstrom": {"O103": 1.896, "O90": 1.933, "O134": 1.965, "O193": 2.115}, "bond_angles_degrees": [83.5, 95.2, 97.4, 113.0, 118.4, 138.5], "iao_charge": 1.49, "iao_charge_in_the_clean_stack": 1.49}, {"atom": "O121", "bonds_angstrom": {"Ga2": 1.804, "Zn58": 1.934, "In13": 2.127}, "bond_angles_degrees": [96.5, 121.8, 135.4], "iao_charge": -0.98, "iao_charge_in_the_clean_stack": -0.96}, {"atom": "Zn30", "bonds_angstrom": {"O226": 1.889, "O231": 1.907, "O134": 1.976}, "bond_angles_degrees": [95.5, 117.4, 147.1], "iao_charge": 1.48, "iao_charge_in_the_clean_stack": 1.5}, {"atom": "O126", "bonds_angstrom": {"Ga2": 1.786, "In18": 2.045}, "bond_angles_degrees": [122.3], "iao_charge": -0.91, "iao_charge_in_the_clean_stack": -0.95}, {"atom": "Zn42", "bonds_angstrom": {"O198": 1.872, "O259": 1.975, "O244": 2.043, "O253": 2.09}, "bond_angles_degrees": [86.1, 87.8, 89.4, 92.7, 111.0, 161.2], "iao_charge": 1.49, "iao_charge_in_the_clean_stack": 1.48}], "new_bonds_angstrom": {"Ga3–O67": 1.89, "Zn27–O193": 2.12, "Zn42–O244": 2.04, "Zn42–O253": 2.09, "Zn51–O93": 2.2, "Zn58–O99": 1.86, "Zn58–O121": 1.93, "Zn60–O74": 2.03, "Zn61–O134": 2.16, "O90–Ga264": 2.02, "O120–Ga264": 1.9, "Hf155–O202": 2.1, "Hf179–O198": 2.54, "O193–Ga264": 1.96, "O197–Ga264": 1.95, "O223–Ga264": 1.96}, "broken_bonds_angstrom": {"Ga3–O193": 3.66, "Zn27–O121": 3.18, "Zn30–O126": 3.4, "Zn42–O188": 2.43, "Zn42–O193": 4.15, "Zn51–O226": 2.82, "Zn58–O120": 3.02, "Zn58–O197": 4.62, "Zn60–O223": 3.31, "Zn61–O90": 3.41, "O99–Hf147": 3.43, "O119–Hf171": 2.98, "Hf173–O202": 3.46}, "largest_move_of_a_host_atom_angstrom": {"within 5 Å": 2.71, "beyond": 1.14}, "included_correction_for_periodic_images_eV": 0.25, "near_atoms_angstrom": {"Ga264": [0.0, 0.0, 0.0], "O120": [1.01, 0.18, -1.6], "O197": [-0.4, 1.91, -0.05], "O193": [-1.49, -0.21, 1.26], "O223": [1.46, -0.26, 1.29], "O90": [0.01, -2.02, -0.07], "O141": [-1.43, -0.81, -2.1], "Zn27": [-0.71, -2.12, 1.72], "Zn58": [1.96, -2.05, 0.21], "Zn51": [-1.58, 1.7, 1.66], "Zn57": [-1.22, -2.7, -1.44], "Zn41": [2.97, 0.97, 1.17], "O188": [-2.78, 1.67, -0.82], "Hf160": [0.02, 0.07, -3.49], "Zn61": [-3.14, -1.2, 0.96], "O257": [2.5, 2.51, -0.08], "Hf183": [2.79, 1.08, -1.92], "In18": [0.73, 3.55, 0.63], "In13": [1.89, -1.37, 3.17], "O134": [-2.29, -3.17, 1.22], "O244": [4.1, 0.32, -0.42], "O103": [-0.07, -2.25, 3.5], "O121": [2.35, -2.99, 1.86], "O259": [-4.24, -0.52, -0.44], "O226": [-1.87, 4.23, 0.44], "O130": [-3.93, -1.49, 2.73], "O110": [-2.14, 0.3, 4.63], "O231": [-2.54, -4.22, -1.44], "Zn42": [-5.09, 1.24, -0.2], "Zn30": [-2.17, -4.91, 0.3], "Ga3": [-3.79, -0.26, 4.11], "O126": [0.78, 5.26, 1.75], "O253": [-4.96, 1.43, -2.28], "Ga2": [2.27, -4.79, 1.97], "O198": [-5.31, 3.09, 0.03], "O204": [-4.92, 1.18, 3.58], "O67": [-4.81, -1.12, 5.45]}}, "higher_forms_without_the_electronic_search": {"HSE06": [{"eV_higher": 0.04, "net_spin_moment_mu_B": 0, "new_bonds_angstrom": {"Ga3–O67": 1.87, "Zn27–O193": 2.11, "Zn42–O244": 2.04, "Zn42–O253": 2.08, "Zn51–O93": 2.14, "Zn51–O110": 2.18, "Zn52–O226": 2.2, "Zn58–O99": 1.86, "Zn58–O121": 1.95, "Zn60–O74": 2.02, "Zn61–O134": 2.12, "O90–Ga264": 2.04, "O120–Ga264": 1.94, "Hf155–O202": 2.11, "Hf179–O198": 2.54, "O193–Ga264": 1.97, "O197–Ga264": 1.89, "O223–Ga264": 1.97}, "broken_bonds_angstrom": {"Ga3–O193": 3.63, "Zn27–O121": 3.11, "Zn30–O126": 3.54, "Zn42–O188": 2.48, "Zn42–O193": 4.16, "Zn51–O197": 2.99, "Zn51–O226": 3.4, "Zn58–O120": 2.94, "Zn58–O197": 4.56, "Zn60–O223": 3.33, "Zn61–O90": 3.36, "O99–Hf147": 3.41, "O119–Hf171": 3.06, "Hf173–O202": 3.44}}], "r²SCAN": [{"eV_higher": 0.16, "net_spin_moment_mu_B": 0, "new_bonds_angstrom": {"Zn58–O99": 1.85, "Zn58–O105": 2.1, "Zn58–O121": 1.93, "Zn60–O74": 2.02, "O90–Ga264": 1.87, "O120–Ga264": 1.83, "Hf155–O202": 2.13, "Hf179–O198": 2.52, "O197–Ga264": 1.84, "O223–Ga264": 1.89}, "broken_bonds_angstrom": {"Zn58–O90": 3.61, "Zn58–O120": 3.35, "Zn58–O197": 4.8, "Zn60–O223": 3.56, "O99–Hf147": 3.5, "Hf173–O202": 3.55}}, {"eV_higher": 1.06, "net_spin_moment_mu_B": 0, "new_bonds_angstrom": {"In18–O226": 2.36, "Zn27–O193": 2.11, "Zn42–O253": 2.1, "Zn51–O93": 2.12, "Zn51–O110": 2.13, "Zn54–O120": 2.08, "Zn55–O121": 2.08, "Zn58–O121": 2.06, "Zn58–O244": 2.23, "Zn60–O74": 2.02, "O90–Ga264": 1.95, "O141–Ga264": 2.03, "Hf180–O214": 2.37, "Hf180–O227": 2.74, "Hf183–O197": 2.31, "O193–Ga264": 1.91, "O197–Ga264": 1.86, "O223–Ga264": 2.25}, "broken_bonds_angstrom": {"Ga3–O193": 3.53, "Zn27–O121": 3.52, "Zn42–O193": 3.68, "Zn51–O197": 3.85, "Zn51–O226": 3.33, "Zn55–O130": 3.06, "Zn58–O197": 3.58, "Zn60–O223": 3.11, "Zn61–O90": 3.7, "O119–Hf171": 3.15, "Hf147–O229": 2.92}}, {"eV_higher": 1.34, "net_spin_moment_mu_B": 0, "new_bonds_angstrom": {"In17–O99": 2.44, "Zn51–O93": 2.07, "Zn52–O134": 2.1, "Zn54–O120": 2.01, "Zn58–O105": 2.07, "Zn58–O121": 2.0, "Zn60–O74": 2.03, "O90–Ga264": 1.88, "O120–Ga264": 1.89, "Hf179–O198": 2.58, "Hf183–O197": 2.18, "O197–Ga264": 1.85, "O223–Ga264": 1.91}, "broken_bonds_angstrom": {"Zn51–O197": 3.88, "Zn52–O252": 3.18, "Zn58–O90": 3.71, "Zn58–O197": 4.01, "Zn60–O223": 3.4, "O119–Hf171": 3.08, "O120–Hf160": 3.18, "Hf148–O197": 3.01}}]}}], "charges_tried_and_not_held": {"HSE06": {"+2": "an electron lay in the stack's own empty states, wholly or in part"}, "r²SCAN": {"+2": "an electron lay in the stack's own empty states, wholly or in part", "0": "an electron lay in the stack's own empty states, wholly or in part"}}, "agreement_of_the_functionals": {"formation_energies_of_one_sign": "1 of 1"}, "run_times": ["r²SCAN relaxation in our DFT code, 8 runs (263 to 264 atoms): 108 to 1,703 s each on 16 vCPUs (AMD EPYC, Intel Xeon, Intel Xeon 6975P-C).", "search of the defect's forms with the learned potential PET-MAD, 2 runs (264 atoms): 520 to 605 s each on 16 vCPUs (AMD EPYC).", "r²SCAN single point with a search for lower states in our DFT code (263 atoms): 173 s on 32 vCPUs (AMD EPYC).", "r²SCAN rough single points on the proposed forms in our DFT code, 4 runs (264 atoms): 186 to 464 s each on 16 vCPUs (Intel Xeon, Intel Xeon 6975P-C).", "relaxations with a learned potential, and not DFT, 2 runs (264 atoms): 9 to 10 s each on one shared H100.", "r²SCAN relaxation in our DFT code, 10 runs (263 to 264 atoms): 15 to 23 s each on one H100.", "r²SCAN single point with a search for lower states in our DFT code (264 atoms): 21 s on one H100.", "HSE06 relaxation in our DFT code, 2 runs (263 to 526 atoms): 42 to 44 s each on one H200.", "HSE06 single point with a search for lower states in our DFT code (263 atoms): 1,211 s on 32 vCPUs (AMD EPYC).", "HSE06 relaxation in our DFT code, 4 runs (264 to 527 atoms): 23 to 92 s each on one H100.", "HSE06 single point with a search for lower states in our DFT code (264 atoms): 63 s on one H100.", "HISS single point with a search for lower states in our DFT code (264 atoms): 82 s on one H100.", "HISS single point with a search for lower states in our DFT code (263 atoms): 1,617 s on 32 vCPUs (AMD EPYC).", "TASK single point with a search for lower states in our DFT code (264 atoms): 27 s on one H100.", "TASK single point with a search for lower states in our DFT code (263 atoms): 174 s on 32 vCPUs (AMD EPYC)."]}